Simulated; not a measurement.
{"series": "Guests making the same hops into vacancies of amorphous Ta₇₅Si₂₅, in which only the guest changes", "guest": "Si", "host": "amorphous Ta₇₅Si₂₅", "what": "One Si atom on a site of Ta, hopping into a vacancy of that site's element beside it. A real glass needn't diffuse by vacancies, which can close up, above all when it's warm.", "method": "Plane-wave PAW DFT in our DFT code, in neutral cells at the host's own lattice, with a Gaussian smearing of 0.1 eV and no vibrational terms. r²SCAN relaxed the atoms to about 0.025 eV/Å, and ran climbing-image elastic bands to 0.06, at the one k-point (¼, ¼, ¼) and without the program's default test that a top has only one unstable direction. Its energies are single points with a search for lower electronic states, on a shifted 2×2×2 mesh, with a smooth cutoff centred on 510 eV, and are extrapolated to no smearing. PBEsol and RPBE have the same structures, scaled to the host's volume in that functional, with no relaxation or search of their own, so a very low barrier can come out negative. They start from r²SCAN's state, or for a foreign guest from V to Ni afresh, with a moment on it.", "search": "The learned potential PET-MAD-S 1.6 tried 24 random vacancies, each with up to three of its nearest like atoms. 19 stayed open at both ends of a hop with a barrier, and each took its easiest such hop. r²SCAN ran 12 of them for the host's own atom, and these are among those that it confirmed. So they aren't a fair sample of all its sites, and probably favour that atom over a guest. A guest starts from that atom's band. The potential also relaxed three bowed paths for it, and r²SCAN ran the lowest that went another way, if that was about as low. Other neighbours' hops, and the vacancy's way back round the guest, weren't tried.", "definitions": "The substitution energy is that of exchanging a host atom for the guest, with both elements as reservoirs. It and the binding count from any lower state to which the host relaxed once its atom was put back (host_settled_by_eV). A vacancy's formation energy is against its own element too. The binding is positive where the guest makes the vacancy cheaper to form. The barrier is the path's top over its start. The activation over the host's own atom is the guest's barrier, less that atom's on the same hop and less the binding. An element's reference is its crystal, relaxed in each functional: diamond-type Si; body-centred cubic Ta. A rate is (kT/h) exp(−barrier/kT), with that prefactor assumed, for a guest that is already at the start. It ignores the hop back, and so is no rate of diffusion. Neighbours lie within 0.45 Å of the sum of the two covalent radii. Charges and volumes are Bader's, and are null where the program warned of unstable basins at or beside the guest, and for Be, whose charges proved erratic. Moments are Hirshfeld's, and in a host that is otherwise no magnet a small one on the cell alone may be an artefact. atoms_near lists those within 3.6 Å of the guest, by their x, y and z from it in Å. band is at the one k-point, and gives each image's distance of the guest from its start in Å, and its energy in eV. Of the other bands, an unfinished one was usually stopped as too high, so its top is no saddle, and one to no well ends under 0.05 eV below its top. band's_warnings are the program's own codes. estimated_change_at_a_relaxed_volume_eV comes from the pressures and the bulk modulus, and isn't included in any value.", "lab_check": "This sort of host hasn't been checked. In metallic glasses, changes between guests in the main method's mean activation over the host's own atom missed those in measured activation energies of diffusion by 105% of their size.", "known_errors": "Sites differ, and one guest's barriers in one host scatter by a median 60% of their mean. A missed path leaves a barrier too high. Twice as many bowed paths from another seed moved 48 barriers by a mean of 0.000 eV (0.0% of their mean size). Going from the one k-point to the mesh moved 1309 barriers of voids and vacancies by a mean of 0.05 eV (5% of their mean size), and a 3×3×3 mesh then moved 16 voids' barriers by a mean of 0.02 eV (1% of their mean size). VASP's r²SCAN, on the same structures, differed from 23 barriers by a mean of 0.005 eV (0.5% of their mean size). The test of a top's order left 13 voids' barriers unchanged, 12 of them in metallic glasses. Three more, in trial cells of nitrides, gave no comparison, as the repeat found a lower start. No larger cell was tried.", "the_host": {"cells": "3 periodic cells with no surface, chosen from four or five for a low energy and no strong Bragg peak, though so small a cell can be partly ordered or demixed. Learned potentials quenched them from the melt (NEP89, under 1 GPa, at about 4 and 60 K/ps). The learned PET-MAD-S 1.6 annealed each briefly and kept whichever of 770 or more local disturbances, swaps of unlike atoms among them, lowered it, and r²SCAN relaxed it to about zero stress. Such a glass can still settle further, and a deposited film can be more porous, less pure or crystalline.", "atoms_in_a_cell": {"Si": 25, "Ta": 75}, "in_r²SCAN_without_spin": {"density_g_cm3": 13.92, "one_cell's_rough_bulk_modulus_GPa": 210, "states_at_the_Fermi_level_per_eV_and_atom": 0.59, "mean_Bader_charges_e": {"Si": -1.31, "Ta": 0.44}}}, "over_the_hops": {"on_Ta_sites": {"substitution_energy_eV": {"count": 4, "mean": {"r²SCAN": -0.01, "PBEsol": -0.27, "RPBE": -0.02}, "r²SCAN's_range": [-0.95, 1.27], "r²SCAN's_standard_error": 0.53, "methods'_agreement_beyond_0.05_eV": {"on_each_member's_sign": {"agree": 4, "disagree": 0}, "on_each_pair's_order": {"agree": 6, "disagree": 0}}}, "binding_to_the_vacancy_eV": {"count": 3, "mean": {"r²SCAN": 0.1, "PBEsol": 0.04, "RPBE": 0.08}, "r²SCAN's_range": [-0.49, 0.91], "r²SCAN's_standard_error": 0.42, "methods'_agreement_beyond_0.05_eV": {"on_each_member's_sign": {"agree": 3, "disagree": 0}, "on_each_pair's_order": {"agree": 3, "disagree": 0}}}, "barrier_eV": {"count": 4, "mean": {"r²SCAN": 0.44, "PBEsol": 0.34, "RPBE": 0.35}, "r²SCAN's_range": [0.12, 1.07], "r²SCAN's_standard_error": 0.22, "methods'_agreement_beyond_0.05_eV": {"on_each_member's_sign": {"agree": 3, "disagree": 0, "too_close_to_tell": 1}, "on_each_pair's_order": {"agree": 6, "disagree": 0}}}, "activation_over_the_host's_own_atom_eV": {"count": 3, "mean": {"r²SCAN": -0.05, "PBEsol": -0.02, "RPBE": -0.09}, "r²SCAN's_range": [-1.3, 1.11], "r²SCAN's_standard_error": 0.7, "methods'_agreement_beyond_0.05_eV": {"on_each_member's_sign": {"agree": 2, "disagree": 0, "too_close_to_tell": 1}, "on_each_pair's_order": {"agree": 3, "disagree": 0}}}}}, "hops": [{"hop": 1, "cell": 1, "between_sites_of": "Ta", "barrier_eV": {"r²SCAN": 1.07, "PBEsol": 0.91, "RPBE": 0.95}, "end_over_start_eV": {"r²SCAN": 0.8, "PBEsol": 0.67, "RPBE": 0.72}, "substitution_energy_eV": {"r²SCAN": -0.81, "PBEsol": -1.01, "RPBE": -0.71}, "binding_to_the_vacancy_eV": {"r²SCAN": -0.12, "PBEsol": -0.17, "RPBE": -0.07}, "activation_over_the_host's_own_atom_eV": {"r²SCAN": 1.11, "PBEsol": 1.06, "RPBE": 0.95}, "barrier_of_the_host's_own_atom_eV": {"r²SCAN": 0.08, "PBEsol": 0.02, "RPBE": 0.08}, "vacancy's_formation_energy_with_no_guest_eV": {"r²SCAN": 2.82, "PBEsol": 2.83, "RPBE": 2.61}, "log10_of_the_hop's_rate_per_s": {"100 °C": {"r²SCAN": -1.6, "PBEsol": 0.6, "RPBE": 0.0, "spread": 2.2}, "400 °C": {"r²SCAN": 5.1, "PBEsol": 6.3, "RPBE": 6.0, "spread": 1.2}}, "in_r²SCAN": {"with_no_vacancy": {"distance_from_the_site_Å": 0.3, "neighbours": {"Si": {"count": 1, "shortest_Å": 2.67, "mean_Å": 2.67}, "Ta": {"count": 9, "shortest_Å": 2.6, "mean_Å": 2.81}}, "charge_e": -0.94, "volume_Å³": 16.9, "moment_μB": 0.0}, "at_the_start": {"neighbours": {"Si": {"count": 1, "shortest_Å": 2.67, "mean_Å": 2.67}, "Ta": {"count": 8, "shortest_Å": 2.62, "mean_Å": 2.85}}, "charge_e": -0.82, "volume_Å³": 18.8, "moment_μB": 0.0, "atoms_near": "Ta -2.01 0.07 1.67; Si -1.75 2.01 0.03; Si -0.75 -1.77 -1.86; Ta 1.22 0.05 -2.40; Ta 2.50 0.97 0.43; Ta 0.23 1.89 2.05; Ta -1.27 -2.44 0.68; Ta 0.55 2.49 -1.26; Ta 0.65 -1.48 2.61; Ta -1.77 0.61 -2.65"}, "at_the_top": {"neighbours": {"Si": {"count": 2, "shortest_Å": 2.61, "mean_Å": 2.61}, "Ta": {"count": 5, "shortest_Å": 2.66, "mean_Å": 2.78}}, "charge_e": -0.57, "volume_Å³": 19.0, "moment_μB": 0.0, "atoms_near": "Si 2.32 0.15 -1.19; Si -1.90 -0.30 -1.77; Ta -0.50 -0.12 2.61; Ta 1.22 2.36 0.41; Ta -2.41 -1.10 0.74; Ta 0.04 1.46 -2.40; Ta 2.60 0.17 1.46; Si 1.34 -1.88 2.09; Ta 2.28 -2.46 -0.33; Ta -0.70 -3.11 1.37"}, "moving_most_across_the_top": "the guest", "at_the_end": {"neighbours": {"Si": {"count": 2, "shortest_Å": 2.59, "mean_Å": 2.6}, "Ta": {"count": 6, "shortest_Å": 2.65, "mean_Å": 2.77}}, "charge_e": -0.7, "volume_Å³": 18.3, "moment_μB": 0.0}, "jump_Å": 2.49, "neighbours_left_behind": 6, "other_atoms_that_moved_over_1_Å": [], "band": [[0.0, 0.0], [0.3, 0.1], [0.9, 0.43], [1.4, 0.84], [1.8, 1.06], [2.3, 0.85], [2.5, 0.74]], "moved_with_spin": false, "rise_in_the_cell's_pressure_from_start_to_top_GPa": -0.13, "estimated_change_at_a_relaxed_volume_eV": {"barrier": -0.01}}}, {"hop": 2, "cell": 1, "between_sites_of": "Ta", "barrier_eV": {"r²SCAN": 0.22, "PBEsol": 0.09, "RPBE": 0.09}, "end_over_start_eV": {"r²SCAN": -0.6, "PBEsol": -0.84, "RPBE": -0.6}, "substitution_energy_eV": {"r²SCAN": 1.27, "PBEsol": 0.91, "RPBE": 1.11}, "binding_to_the_vacancy_eV": {"r²SCAN": 0.91, "PBEsol": 0.75, "RPBE": 0.76}, "activation_over_the_host's_own_atom_eV": {"r²SCAN": -1.3, "PBEsol": -1.17, "RPBE": -1.22}, "barrier_of_the_host's_own_atom_eV": {"r²SCAN": 0.61, "PBEsol": 0.51, "RPBE": 0.55}, "vacancy's_formation_energy_with_no_guest_eV": {"r²SCAN": 3.33, "PBEsol": 3.31, "RPBE": 3.03}, "log10_of_the_hop's_rate_per_s": {"100 °C": {"r²SCAN": 9.9, "PBEsol": 11.7, "RPBE": 11.7, "spread": 1.8}, "400 °C": {"r²SCAN": 11.5, "PBEsol": 12.5, "RPBE": 12.5, "spread": 1.0}}, "in_r²SCAN": {"with_no_vacancy": {"distance_from_the_site_Å": 0.5, "neighbours": {"Si": {"count": 2, "shortest_Å": 2.39, "mean_Å": 2.43}, "Ta": {"count": 8, "shortest_Å": 2.61, "mean_Å": 2.96}}, "charge_e": -0.5, "volume_Å³": 16.5, "moment_μB": 0.0}, "at_the_start": {"neighbours": {"Si": {"count": 2, "shortest_Å": 2.38, "mean_Å": 2.41}, "Ta": {"count": 6, "shortest_Å": 2.62, "mean_Å": 2.77}}, "charge_e": -0.62, "volume_Å³": 17.2, "moment_μB": 0.0, "atoms_near": "Si -1.76 0.84 1.36; Si -1.20 -1.29 -1.68; Ta 0.02 2.57 -0.48; Ta 1.08 -2.37 -0.27; Ta 2.41 0.96 -0.48; Ta -2.35 0.98 -1.12; Si 2.17 -0.50 1.85; Ta 0.31 1.54 2.53; Ta -2.47 -1.60 0.56; Si -0.79 1.81 -2.94; Ta -1.32 -1.20 3.10"}, "at_the_top": {"neighbours": {"Si": {"count": 1, "shortest_Å": 2.44, "mean_Å": 2.44}, "Ta": {"count": 5, "shortest_Å": 2.58, "mean_Å": 2.8}}, "charge_e": -0.42, "volume_Å³": 18.5, "moment_μB": 0.0, "atoms_near": "Si -1.71 -1.27 -1.19; Ta 2.14 1.41 0.33; Ta 0.24 -2.68 -0.14; Ta -0.49 2.66 0.04; Si -1.97 0.81 1.78; Ta 2.73 -1.18 0.03; Si 1.66 -0.17 2.52; Ta -2.80 1.03 -0.59; Si -1.32 1.95 -2.42; Ta -2.89 -1.57 1.13"}, "moving_most_across_the_top": "the guest", "at_the_end": {"neighbours": {"Si": {"count": 1, "shortest_Å": 2.58, "mean_Å": 2.58}, "Ta": {"count": 8, "shortest_Å": 2.63, "mean_Å": 2.9}}, "charge_e": -0.66, "volume_Å³": 18.2, "moment_μB": 0.0}, "jump_Å": 2.28, "neighbours_left_behind": 4, "other_atoms_that_moved_over_1_Å": [], "band": [[0.0, 0.0], [0.1, 0.09], [0.1, 0.19], [0.3, 0.23], [0.7, 0.27], [1.5, 0.04], [2.1, -0.49], [2.3, -0.53]], "moved_with_spin": false, "rise_in_the_cell's_pressure_from_start_to_top_GPa": 0.43, "estimated_change_at_a_relaxed_volume_eV": {"barrier": 0.03}}}, {"hop": 3, "cell": 2, "between_sites_of": "Ta", "no_binding": "Beside the vacancy the guest led to an arrangement that is lower for the host's own atom too, and that gain would count as binding.", "barrier_eV": {"r²SCAN": 0.12, "PBEsol": 0.02, "RPBE": 0.03}, "end_over_start_eV": {"r²SCAN": -0.36, "PBEsol": -0.5, "RPBE": -0.43}, "substitution_energy_eV": {"r²SCAN": -0.95, "PBEsol": -1.1, "RPBE": -0.85}, "barrier_of_the_host's_own_atom_eV": {"r²SCAN": 0.41, "PBEsol": 0.32, "RPBE": 0.41}, "vacancy's_formation_energy_with_no_guest_eV": {"r²SCAN": 3.22, "PBEsol": 3.25, "RPBE": 3.02}, "log10_of_the_hop's_rate_per_s": {"100 °C": {"r²SCAN": 11.3, "PBEsol": 12.6, "RPBE": 12.5, "spread": 1.3}, "400 °C": {"r²SCAN": 12.3, "PBEsol": 13.0, "RPBE": 13.0, "spread": 0.7}}, "in_r²SCAN": {"with_no_vacancy": {"distance_from_the_site_Å": 0.4, "neighbours": {"Si": {"count": 1, "shortest_Å": 2.36, "mean_Å": 2.36}, "Ta": {"count": 9, "shortest_Å": 2.57, "mean_Å": 2.76}}, "charge_e": -1.08, "volume_Å³": 16.8, "moment_μB": 0.0}, "at_the_start": {"neighbours": {"Si": {"count": 1, "shortest_Å": 2.48, "mean_Å": 2.48}, "Ta": {"count": 7, "shortest_Å": 2.56, "mean_Å": 2.77}}, "charge_e": -0.87, "volume_Å³": 18.9, "moment_μB": 0.0, "atoms_near": "Si -0.40 -1.19 -2.14; Ta 1.86 0.27 1.74; Ta -0.93 -1.00 2.20; Ta -0.93 1.54 -1.87; Ta -2.45 -0.85 -0.55; Ta 2.01 1.82 -0.48; Ta 2.09 -2.29 0.07; Ta -0.80 -3.04 -0.08; Ta 2.02 -0.56 -2.57"}, "at_the_top": {"neighbours": {"Ta": {"count": 5, "shortest_Å": 2.51, "mean_Å": 2.62}}, "charge_e": -0.7, "volume_Å³": 19.0, "moment_μB": 0.0, "atoms_near": "Ta -0.71 0.89 -2.24; Ta 2.10 -0.51 1.34; Ta -0.68 -1.62 1.89; Ta 2.30 1.17 -0.82; Ta -2.17 -1.47 -0.84; Si -0.12 -1.80 -2.36; Si 0.57 0.14 3.20; Si -3.00 -0.41 1.47; Ta 1.36 2.43 1.99; Si -2.03 2.75 -0.55; Ta -1.65 1.27 2.92; Ta 0.54 3.41 -1.00"}, "moving_most_across_the_top": "the guest", "at_the_end": {"neighbours": {"Ta": {"count": 8, "shortest_Å": 2.67, "mean_Å": 2.88}}, "charge_e": -0.83, "volume_Å³": 19.2, "moment_μB": 0.0}, "jump_Å": 1.91, "neighbours_left_behind": 4, "other_atoms_that_moved_over_1_Å": [], "band": [[0.0, 0.0], [0.3, 0.05], [0.8, 0.13], [1.1, 0.03], [1.4, -0.2], [1.7, -0.35], [1.9, -0.41]], "moved_with_spin": false, "rise_in_the_cell's_pressure_from_start_to_top_GPa": 0.03, "estimated_change_at_a_relaxed_volume_eV": {"barrier": 0.0}}}, {"hop": 4, "cell": 3, "between_sites_of": "Ta", "barrier_eV": {"r²SCAN": 0.37, "PBEsol": 0.35, "RPBE": 0.33}, "end_over_start_eV": {"r²SCAN": -0.57, "PBEsol": -0.47, "RPBE": -0.45}, "substitution_energy_eV": {"r²SCAN": 0.44, "PBEsol": 0.13, "RPBE": 0.35}, "binding_to_the_vacancy_eV": {"r²SCAN": -0.49, "PBEsol": -0.48, "RPBE": -0.45}, "activation_over_the_host's_own_atom_eV": {"r²SCAN": 0.03, "PBEsol": 0.06, "RPBE": 0.0}, "barrier_of_the_host's_own_atom_eV": {"r²SCAN": 0.83, "PBEsol": 0.76, "RPBE": 0.78}, "vacancy's_formation_energy_with_no_guest_eV": {"r²SCAN": 1.88, "PBEsol": 1.84, "RPBE": 1.73}, "log10_of_the_hop's_rate_per_s": {"100 °C": {"r²SCAN": 7.9, "PBEsol": 8.2, "RPBE": 8.5, "spread": 0.6}, "400 °C": {"r²SCAN": 10.4, "PBEsol": 10.6, "RPBE": 10.7, "spread": 0.3}}, "in_r²SCAN": {"with_no_vacancy": {"distance_from_the_site_Å": 0.5, "neighbours": {"Si": {"count": 3, "shortest_Å": 2.52, "mean_Å": 2.57}, "Ta": {"count": 7, "shortest_Å": 2.61, "mean_Å": 2.8}}, "charge_e": -0.68, "volume_Å³": 16.0, "moment_μB": 0.0}, "at_the_start": {"neighbours": {"Si": {"count": 3, "shortest_Å": 2.49, "mean_Å": 2.53}, "Ta": {"count": 5, "shortest_Å": 2.65, "mean_Å": 2.74}}, "charge_e": -0.58, "volume_Å³": 17.0, "moment_μB": 0.0, "atoms_near": "Si 0.00 -1.10 -2.23; Si 0.23 -1.02 2.26; Si -0.22 2.23 -1.36; Ta 1.42 2.14 0.66; Ta -2.22 -0.89 1.20; Ta -1.46 2.03 1.06; Ta -2.35 0.08 -1.38; Ta 2.05 0.78 -1.91; Si 3.14 -0.02 0.27; Ta 2.34 -2.01 -1.22"}, "at_the_top": {"neighbours": {"Si": {"count": 2, "shortest_Å": 2.39, "mean_Å": 2.39}, "Ta": {"count": 5, "shortest_Å": 2.65, "mean_Å": 2.91}}, "charge_e": -0.44, "volume_Å³": 18.0, "moment_μB": 0.0, "atoms_near": "Si 0.04 0.00 2.39; Si -0.20 -0.20 -2.38; Ta 2.10 -1.04 -1.25; Ta -2.38 0.01 1.22; Ta -2.42 0.95 -1.34; Si 2.93 0.91 0.28; Ta 2.10 -1.48 1.74; Ta 1.86 1.71 -1.93; Ta 1.22 3.01 0.66; Ta 0.43 -3.33 -0.13; Si -0.38 3.08 -1.34; Ta -1.61 2.86 1.05"}, "moving_most_across_the_top": "the guest", "at_the_end": {"neighbours": {"Si": {"count": 2, "shortest_Å": 2.52, "mean_Å": 2.57}, "Ta": {"count": 7, "shortest_Å": 2.56, "mean_Å": 2.85}}, "charge_e": -0.67, "volume_Å³": 17.9, "moment_μB": 0.0}, "jump_Å": 2.21, "neighbours_left_behind": 5, "other_atoms_that_moved_over_1_Å": [], "band": [[0.0, 0.0], [0.2, 0.07], [0.6, 0.26], [0.9, 0.44], [1.3, 0.23], [1.8, -0.2], [2.0, -0.43], [2.2, -0.52]], "moved_with_spin": false, "rise_in_the_cell's_pressure_from_start_to_top_GPa": -0.04, "estimated_change_at_a_relaxed_volume_eV": {"barrier": 0.0}}}], "run_times": ["r²SCAN relaxations and elastic bands in our DFT code, for a hop into a vacancy, 3 runs (99 atoms): 36 to 43 s each on one H200.", "searches for lower electronic states, and single points in r²SCAN, PBEsol and RPBE, in our DFT code, 6 runs (99 to 100 atoms): 44 to 132 s each on one H200.", "a search for paths on the learned potential PET-MAD-S 1.6, 4 runs (99 atoms): 302 to 750 s each on 4 vCPUs (AMD EPYC).", "r²SCAN relaxations and elastic bands in our DFT code, for a hop into a vacancy, 4 runs (99 atoms): 922 to 1,574 s each on 16 vCPUs (Intel Xeon).", "searches for lower electronic states, and single points in r²SCAN, PBEsol and RPBE, in our DFT code, 5 runs (99 to 100 atoms): 52 to 140 s each on one H100.", "r²SCAN relaxations in our DFT code, of a guest on the host's site, 4 runs (100 atoms): 194 to 361 s each on 8 vCPUs (AMD EPYC).", "searches for lower electronic states, and single points in r²SCAN, PBEsol and RPBE, in our DFT code, 4 runs (100 atoms): 1,551 to 4,468 s each on 16 vCPUs (AMD EPYC, AMD EPYC 9755, Intel Xeon).", "r²SCAN relaxations and elastic bands in our DFT code, for a hop into a vacancy (99 atoms): 42 s on one H100.", "r²SCAN relaxation of an element's crystal in our DFT code, 2 runs (1 to 2 atoms): 6 to 11 s each on 8 vCPUs (AMD EPYC).", "PBEsol relaxation of an element's crystal in our DFT code, 2 runs (1 to 2 atoms): 5 to 8 s each on 8 vCPUs (AMD EPYC).", "RPBE relaxation of an element's crystal in our DFT code, 2 runs (1 to 2 atoms): 6 to 9 s each on 8 vCPUs (AMD EPYC)."]}